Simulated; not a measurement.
{"formula": "V2Ni9Ge", "space_group": "P4/mmm", "property": "magnetocrystalline anisotropy and orbital moments", "method": {"name": "r²SCAN with spin–orbit coupling, in the projected form, by second variation, summed by tetrahedra", "program": "dft", "known_error": "On 20 ferromagnetic metals in our tests, given their measured structures and orders, it had the measured easy direction for 16 and the anisotropy constant within a factor of two for 10, but another order can reverse its sign. r²SCAN has no unique form for spins that can tilt. On 60 random magnets with small cells, in the DFT code but with smearing, older PAW data and coarser k-meshes, the spin–orbit part in its multicollinear form, which we trust less, differed from the projected form's by a median of 21%, and had the other sign for 6. In the projected form, second variation came within 10% of self-consistent runs for 56 of the 58 of those that had both."}, "notes": ["The anisotropy is for 0 K, and includes the dipolar energy. We haven't tested the orbital moments against measurements.", "The remaining notes are on the crystal's structure and ground state.", "r²SCAN can give a metal moments that are too large, or that the real one lacks, and can choose the wrong order."], "caution": "The crystal's structure or ground state is in some doubt; see the notes after the results.", "structure": {"cell": {"a": 3.524, "c": 10.594}, "sites": [["V", "2g", 0, 0, 0.3321], ["Ni", "1c", 0.5, 0.5, 0], ["Ni", "2e", 0, 0.5, 0.5], ["Ni", "2h", 0.5, 0.5, 0.3344], ["Ni", "4i", 0, 0.5, 0.17], ["Ge", "1a", 0, 0, 0]], "relaxed_in": "r²SCAN", "starting_structure": "a calculated one from the Alexandria database"}, "values": {"anisotropy_constant_MJ_per_m3": 0.23, "anisotropy_energy_meV_per_magnetic_atom": 0.096, "easy_axis": "c", "direction_is_clear_of_the_k_point_error": true, "orbital_moments_μB": {"spins along c": {"V": -0.011}, "spins along a": {"V": -0.009}}}, "ground_state": {"method": "r²SCAN", "program": "dft", "energy_above_hull_meV_per_atom": 30, "magnetic_order": "antiferromagnetic", "kind_of_order_is_decided_in_this_method": false}, "notes_on_the_results": {"notes": ["In the calculated order, spins are opposed in all of the V–V pairs at 3.52 Å and in all at 3.56 Å. The real crystal's pattern can be another.", "Spin–orbit coupling is added to the collinear state by second variation. In r²SCAN the spin moments within atomic spheres are V ±0.74 μB.", "The easy axis is c. Spins at right angles to it, along a, cost 0.096 meV per magnetic atom more, so K = 0.234 MJ/m³, to within about 0.048 from the k-points and how they are summed.", "In meV per magnetic atom, the energy along a less that along c is made of +0.056 from spin–orbit coupling in second variation with smearing, +0.039 from removing the smearing and +0.001 from the dipolar fields between the atoms (without a sample's shape). Half the change in each element's spin–orbit energy is V +0.008, Ni +0.041, Ge +0.005. That splits what two elements cause together equally between them, and would add up to the first part if second order were exact. The shares leave out what removing the smearing adds, so they are at best a rough guide to which element causes the anisotropy.", "Orbital moments are means over a site's atoms, projected on orthogonalised (Löwdin) atomic orbitals, in second variation, and positive where parallel to the atom's spin.", "The dipolar part is summed over the spin density of the run without spin–orbit coupling. It leaves out each atom's field on itself, taking an atom to be all the points that lie nearest to it.", "In its projected form, r²SCAN sees the spin density only along the direction that is being tested, so a tilt of the spins away from that direction has no exchange field.", "The finest k-mesh has 1,152 points. The directions' energies are summed on it by tetrahedra, which have no smearing but converge more slowly with the k-mesh. The density, the spin and orbital moments and the elements' shares have a Gaussian smearing of 0.1 eV. The PAW data and the cutoff, of 528 eV, are the defaults of the DFT code.", "The remaining notes are on the crystal's structure and ground state.", "The magnetic order is undecided, since the lowest states are too close to rank with confidence."]}, "run_times": {"this_property": ["r²SCAN single point (24 atoms, 144 k-points, spin-polarised): 32 s on 8 vCPUs (Intel Xeon).", "NumPy and SciPy, dipolar sum over the spin density: 9 s on 8 vCPUs (Intel Xeon).", "r²SCAN single point with force-theorem magnetic anisotropy, continued from the converged state (24 atoms, 144 k-points, 1,152-point k-mesh for the non-self-consistent bands, spin-polarised): 5.9 min on 8 vCPUs (Intel Xeon).", "Together these used 53 vCPU-minutes."]}}